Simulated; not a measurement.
{"formula": "BaAs2Te2Se6", "space_group": "P-1", "property": "band gap", "method": {"name": "HSE06, without phonons or spin–orbit coupling, but for the values that name the coupling", "program": "dft", "known_error": "In our tests on 150 semiconductors to which it gave 1 to 4 eV, HSE06 missed the measured gap by 0.3 eV on average, and was up to about 1 eV too narrow in ionic ones."}, "notes": ["HSE06's band edges were sought on its k-mesh, at points where the ground state's bands lie at or near their edges, and where its own levels pointed to a narrower gap. So a place that symmetry doesn't fix is usually taken from those bands, and is only rough.", "The change that spin–orbit coupling makes to the gap is from HSE06 made self-consistent with it.", "Coordinates of k are in the reciprocal axes of the conventional cell."], "values": {"band_gap_eV": 1.1, "gap_type": "indirect", "valence_top_at": "near k = (0.27, 0.14, 0.43)", "conduction_bottom_at": "zone-boundary point k = (0.5, 0, 0)", "least_direct_gap_eV": 1.35, "least_direct_gap_at": "near k = (0.24, 0.27, 0.28)", "band_gap_with_spin_orbit_eV": 1.07, "least_direct_gap_with_spin_orbit_eV": 1.33}, "structure": {"cell": {"a": 5.601, "b": 7.254, "c": 8.718, "alpha": 86.88, "beta": 70.73, "gamma": 87.36}, "sites": [["Ba", "1a", 0, 0, 0], ["As", "2i", 0.4327, 0.5861, 0.2053], ["Te", "2i", 0.3123, 0.9365, 0.3637], ["Se", "2i", -0.0019, 0.6755, 0.311], ["Se", "2i", 0.3325, 0.7964, 0.6333], ["Se", "2i", 0.4301, 0.264, 0.0625]], "relaxed_in": "r²SCAN+rVV10", "starting_structure": "a calculated one from the Alexandria database"}, "ground_state": {"method": "r²SCAN+rVV10", "program": "dft", "energy_above_hull_meV_per_atom": 110, "band_gap_eV": 0.69, "band_gap_with_spin_orbit_eV": 0.67, "magnetic_order": "none"}, "run_times": {"this_property": ["HSE06 single point with band energies (11 atoms, 48 k-points, bands at 10 k-points): 23 s on 32 vCPUs (AMD EPYC).", "HSE06 single point with band energies (11 atoms, 12 k-points, bands at 3 k-points): 16 s on 16 vCPUs (AMD EPYC).", "HSE06+SOC single point with band energies (11 atoms, 12 k-points, bands at 3 k-points): 58 s on 32 vCPUs (AMD EPYC).", "Together these used 47 vCPU-minutes."]}}